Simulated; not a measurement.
{"formula": "TaRuAs", "space_group": "F-43m", "property": "point defect", "of": {"defect": "P on As's site"}, "method": {"name": "HSE06 supercell at one k-point, with the atoms held where r²SCAN left them after a search in PBEsol, and corrected for its size", "program": "VASP 6.6.1, with our DFT code for the band gap and the permittivities, and pydefect 0.10.1 for the correction"}, "notes": ["An electron that might trap itself beside it wasn't sought. Only the nearest neighbours are listed, so longer bonds may be left out."], "values": {"host_band_gap_eV": 1.33, "stable_charges": [0], "transition_levels": []}, "structure": {"cell": {"a": 5.934}, "sites": [["Ta", "4a", 0, 0, 0], ["Ru", "4c", 0.25, 0.25, 0.25], ["As", "4b", 0.5, 0.5, 0.5]], "relaxed_in": "r²SCAN", "starting_structure": "a calculated one from the Alexandria database"}, "ground_state": {"method": "r²SCAN", "program": "our DFT code", "energy_above_hull_meV_per_atom": 0, "magnetic_order": "none"}, "notes_on_the_results": {"notes": ["Charges from +2 to −2 were calculated, in a supercell of 48 atoms whose images lie 10.3 Å apart. There, at one mean-value k-point, away from Γ, VASP relaxed 15 defect structures with PBEsol, and then, with r²SCAN, the best at each charge that the defect held. A relaxation stops, often at its first step in the second functional, once it is predicted to gain under 4 meV more in the first or 8 meV in the second, and that gain is counted. One that runs out of steps may have up to 50 meV left. The size correction (after Kumagai and Oba) uses a static permittivity of 29.", "VASP then ran HSE06 on one of the defect's structures and on the perfect cell, with the atoms held. Those are the states that were stable in r²SCAN or might become so, and the hybrid hasn't tested any other charge. The valence-band top is the perfect cell's highest level, moved by r²SCAN's step from its k-point to the true top, and the gap of 1.3 eV is HSE06's by our DFT code. These values leave out spin–orbit coupling, which narrows the ground state's gap by 0.02 eV.", "The defect is neutral at every Fermi level, with no level found in the gap. No positive state was found to be stable in the gap. No negative state was found to be stable in the gap.", "Counting from the valence-band top, the study from r²SCAN's energies, in the same gap, has no level in the gap.", "At a charge of 0, it has 4 Ru at 2.53 Å and 6 Ta at 2.95 Å, where As had 4 Ru at 2.57 Å and 6 Ta at 2.97 Å.", "The remaining notes are on the crystal's structure and ground state.", "At its size, the gap in r²SCAN is typically 20 to 40% too narrow, by our tests, and can be under half the real one."], "on_the_method": {"known_error": "This sort of defect wasn't checked systematically, but donors' levels deeper than 0.1 eV were 0.3 eV from measured ones on average, and anion vacancies' 0.5 eV."}}, "run_times": {"this_property": ["Our DFT code, r²SCAN single point (3 atoms, 6×6×6 k-mesh): 5 s on 4 vCPUs (Intel Xeon).", "Our DFT code, HSE06 single point with band energies (3 atoms, 7×7×7 k-mesh, bands at 4 k-points): 38 s on 16 vCPUs (AMD EPYC).", "Our DFT code, r²SCAN single point with band energies (3 atoms, 7×7×7 k-mesh, bands at 4 k-points): 4 s on 4 vCPUs (AMD EPYC).", "Our DFT code, r²SCAN DFPT Γ-point phonons, permittivity and Born charges with their ground state (3 atoms, 432 k-points, further k-points of its own for the field's response): 23 s on 4 vCPUs (AMD EPYC).", "pydefect, finite-size charge corrections, 12 runs: 2 to 3 s each on 4 vCPUs, summing to 33 s.", "Its runs, timed or not, include those on the perfect crystal, and the semilocal search for the defect's structures."]}}